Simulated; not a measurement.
{"formula": "Ta3Pt4", "space_group": "I4/mmm", "property": "orbital make-up of the electronic states", "method": {"name": "r²SCAN, with Löwdin's projections of the states", "program": "our DFT code", "known_error": "In our tests on 61 crystals, our DFT code and VASP agreed within 0.05 eV on a centre and 1 point on a share nine times in ten, but another choice of orbitals often changes a share by 10 to 60% of itself, and typically moves a centre by 0.1 eV, or by 0.3 for an early metal's d and 0.7 for a metal's p."}, "notes": ["Our DFT code projects the states on free atoms' orbitals, made orthogonal by Löwdin's method, and our own script averages over energy, so counts and shares are approximate.", "A shell's centre is the mean energy of the middle 80% of its filled states, over all its element's atoms, and its marks are the means around their 10% and 90% points. Its count includes its share of the bonds, so a formally empty shell has one too.", "Energies are from the Fermi level, and states are counted down to −12 eV, or −17 for Ta 5d. A shell may have gaps between its marks, so its centre is a mean and needn't be a level. Weight in a distant band can pull a mark far out, and the centre too.", "Densities of states are of both spins, and are converged to about 5%, except beside narrow peaks and in dips. Those at the Fermi level are averaged over about 0.1 eV, so beside a steep edge they take in its tail.", "The rest of the states lies in shells that aren't named, such as most elements' outer s, or in no orbital, as between the atoms. Most metals' empty p shells aren't projected on, so their neighbours' counts and shares take in part of that weight.", "These states are calculated without spin–orbit coupling, which would split Pt 5d and Ta 5d."], "structure": {"cell": {"a": 3.365, "c": 20.364}, "sites": [["Ta", "2a", 0, 0, 0], ["Ta", "4e", 0, 0, 0.2936], ["Pt", "4e", 0, 0, 0.1439], ["Pt", "4e", 0, 0, 0.4326]], "relaxed_in": "r²SCAN", "starting_structure": "a calculated one from the Alexandria database"}, "values": {"filled_shells": {"Ta 5d": {"electrons_per_atom": 3.9, "centre_eV": -3.2, "lower_mark_eV": -6.1, "upper_mark_eV": -0.8}, "Pt 5d": {"electrons_per_atom": 8.9, "centre_eV": -3.98, "lower_mark_eV": -6.1, "upper_mark_eV": -1.7}}, "states_at_the_fermi_level_per_eV_per_atom": 0.41, "mean_states_per_eV_per_atom_in_ranges_from_the_fermi_level": {"−1.5 to 0 eV": 0.64, "−0.3 to 0 eV": 0.4, "0 to 0.3 eV": 0.53, "0 to 1.5 eV": 0.57}, "shares_at_the_fermi_level_percent": {"Ta 5d": 54, "Pt 5d": 21, "the rest": 25}, "states_at_the_fermi_level_per_eV_per_atom_of_its_element": {"Ta 5d": 0.52, "Pt 5d": 0.16}}, "ground_state": {"method": "r²SCAN", "program": "our DFT code", "energy_above_hull_meV_per_atom": 11, "magnetic_order": "none"}, "notes_on_the_results": {"notes": ["Within 1.5 eV of the Fermi level the density of states, per eV and atom and averaged over about 0.1 eV, is highest (1.22) at −1.45 eV. Within 1.5 eV of the Fermi level it is lowest (0.37) at −0.35 eV."]}, "run_times": {"this_property": ["Our DFT code, r²SCAN single point with density of states (7 atoms, 11×11×11 k-mesh, 20×20×20 k-mesh for the density of states): 24 s on 16 vCPUs (AMD EPYC)."]}}